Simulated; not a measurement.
{"formula": "DyMgIn", "space_group": "P-62m", "property": "surface energy and work function", "of": {"face": "(1 0 -1 0)", "terminations": ["In, with Dy at 0.66 Å beneath it as cut", "Mg, with DyMgIn at 1.57 Å beneath it as cut"]}, "method": {"name": "r²SCAN on a slab", "program": "our DFT code", "known_error": "In our r²SCAN tests, work functions were 0.2 eV too low on average and up to 0.7 (37 faces of 16 crystals), and five elements' mean surface energies within 21% of measurement; compounds' are untested."}, "notes": ["The surface stress is rough: in our test on one face of a metal, it went from 0.8 to 1.9 N/m with the mesh and the thickness.", "The cut breaks 17.2 Dy–Mg (3.36 to 3.66 Å), 8.6 Dy–In (3.22 to 3.26 Å), 8.6 Mg–In (2.91 Å) and 5.7 Dy–Dy (3.84 Å) bonds per nm², for the two new faces together.", "The slab's two sides differ, so its energy and stress are their means, and any pair of numbers is in the order of the terminations.", "The slab is bare and stoichiometric. A learned potential (PET-OMat) chose its cut and starting positions, from which r²SCAN relaxed it, with its middle held. A reconstruction may have been missed, and no other thickness was tried.", "The remaining notes are on the crystal's structure and ground state.", "Dy is calculated as trivalent, with its 4f electrons held in the core, so their moment and levels are left out. Its PAW file is pslibrary's, regenerated with an added f projector that was set by agreement with VASP."], "caution": "The crystal's structure or ground state is in some doubt; see the notes after the results.", "values": {"mean_surface_energy_J_per_m2": 1.21, "work_function_eV": [4.0, 3.48], "mean_tensile_surface_stress_averaged_over_directions_N_per_m": 0.7, "outer_atoms_move_out_from_slab_middle_A": [{"In": -0.06}, {"Mg": -0.21}]}, "structure": {"cell": {"a": 7.496, "c": 4.658}, "sites": [["Dy", "3f", 0.4348, 0, 0], ["Mg", "3g", 0.7587, 0, 0.5], ["In", "1a", 0, 0, 0], ["In", "2d", "1/3", "2/3", 0.5]], "relaxed_in": "r²SCAN", "starting_structure": "a calculated one from the Materials Project", "slab": {"atoms": 18, "thickness_A": 13.0, "surface_cell": {"a": 4.66, "b": 7.5, "gamma": 90.0}}}, "ground_state": {"method": "r²SCAN", "program": "our DFT code", "energy_above_hull_meV_per_atom": 0, "magnetic_order_without_4f_moments": "none"}, "notes_on_the_results": {"notes": ["Another cut of this face gives 1.25 J/m², as the mean of its two sides.", "The remaining notes are on the crystal's structure and ground state.", "Learned potentials relaxed some other structures of this formula and put them higher, and DFT didn't calculate them, so one may still be lower."]}, "run_times": {"this_property": ["The learned potential PET-OMat, first guess at the structure, which DFT may not use (9 atoms): 10 s on 4 vCPUs (AMD EPYC).", "The learned potential PET-OMat, screening and relaxations of candidate slabs, 3 runs (at most 112 atoms): from 26 s (1 face) to 3.0 min (11 faces) on 16 vCPUs, summing to 4.3 min.", "Our DFT code, r²SCAN relaxation in a fixed cell, 4 runs (cell with vacuum): from 30 s (27 atoms, 25 k-points, 4 steps) to 60 s (36 atoms, 25 k-points, 4 steps) on 16 vCPUs (AMD EPYC), summing to 2.6 min.", "Our DFT code, r²SCAN single point, 4 runs (cell with vacuum): from 30 s (18 atoms, 96 k-points) to 61 s (36 atoms, 49 k-points) on 16 vCPUs (AMD EPYC), summing to 3.0 min.", "Our DFT code, r²SCAN single point, 3 runs (9 atoms): from 38 s (896 k-points) to 2.1 min (960 k-points) on 4 vCPUs (AMD EPYC), summing to 4.8 min.", "Together these used 3.0 vCPU-hours.", "These runs were for 4 cuts of its faces together."]}}